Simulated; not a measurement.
{"formula": "MgIn2F4", "space_group": "C2/c", "property": "Bader charges", "method": {"name": "r²SCAN, with Bader's analysis of the density", "program": "our DFT code", "known_error": "In our tests on over 100 crystals, our DFT code's and VASP's mean charges of an element differed by 0.01 e in the median, and by about 0.3 e at most, in perchlorates, where our DFT code's match a calculation with all the electrons."}, "notes": ["A Bader charge is not an oxidation state: in a salt it's usually smaller, and in an alloy it also counts how the atoms share the space.", "Our own script averages the atoms' charges, and gives any maximum of the density on a bond between two like atoms of a non-metal or metalloid to those atoms.", "The remaining notes are on the crystal's structure and ground state.", "The gap of a halide in r²SCAN is typically 25 to 35% too narrow, by our tests."], "structure": {"cell": {"a": 10.373, "b": 8.504, "c": 5.287, "beta": 93.5}, "sites": [["Mg", "4e", 0, 0.0866, 0.25], ["In", "8f", 0.1584, 0.3557, 0.7373], ["F", "8f", 0.0975, 0.0869, 0.5864], ["F", "8f", 0.1333, 0.2325, 0.1263]], "relaxed_in": "r²SCAN", "starting_structure": "a calculated one from the Alexandria database"}, "values": {"mean_charges_e": {"Mg": 1.79, "In": 0.86, "F": -0.88}, "mean_basin_volumes_Å3": {"Mg": 4.5, "In": 26.8, "F": 14.6}}, "ground_state": {"method": "r²SCAN", "program": "our DFT code", "energy_above_hull_meV_per_atom": 63, "magnetic_order": "none"}, "notes_on_the_results": {"notes": ["The remaining notes are on the crystal's structure and ground state.", "The crystal's relaxation began in space group P-1 with 14 atoms in the primitive cell, and ended within 0.03 Å of the higher symmetry of space group C2/c."]}, "run_times": {"this_property": ["Our DFT code, r²SCAN single point with Bader charges (14 atoms, 168 k-points): 11 s on 16 vCPUs (AMD EPYC)."]}}